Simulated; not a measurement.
{"formula": "AgIn2AsS2", "space_group": "I-4m2", "property": "point defect", "of": {"defect": "As on S's site"}, "method": {"name": "r²SCAN+rVV10 supercell at one k-point, searched from several starting structures in PBEsol, corrected for its size, and set against HSE06's band edges", "program": "VASP 6.6.1, with our DFT code for the band edges and the permittivity, and pydefect 0.10.1 for the correction", "known_error": "This sort of defect wasn't checked systematically, but donors' levels deeper than 0.1 eV were 0.4 eV from measured ones on average, and anion vacancies' 0.6 eV, and localised holes were up to 0.8 eV too deep; formation energies were 0.5 eV off for Schottky and Frenkel pairs, nearly all in halides, and a like calculation of neutral oxygen vacancies was 0.8 eV off."}, "notes": ["Charges from +1 to −1 were calculated, in a supercell of 54 atoms whose images lie 12.5 Å apart. There, at one mean-value k-point, away from Γ, VASP relaxed nine defect structures with PBEsol, and then, with r²SCAN+rVV10, the best at each charge that the defect held. A relaxation stops, often at its first step in the second functional, once it is predicted to gain under 4 meV more in the first or 8 meV in the second, and that gain is counted. One that runs out of steps may have up to 50 meV left. The size correction (after Kumagai and Oba) uses a static permittivity of 9.9 to 12.2 by axis, from our DFT code's perturbation theory with r²SCAN. That functional gives this crystal a direct gap of only 0.28 eV, so the permittivity is a rough one, from a coarse k-mesh that avoids the points of high symmetry.", "Only the nearest neighbours are listed, so longer bonds may be left out.", "The remaining notes are on the crystal's structure and ground state.", "r²SCAN+rVV10 puts Cu's and Ag's filled d levels too high, so such a compound's gap is typically 0.6 to 1.1 eV too narrow, and can close."], "caution": "Some of these results are doubtful; see the notes after them.", "values": {"host_band_gap_eV": 0.8, "stable_charges": [0], "further_charges_may_be_stable": true, "transition_levels": [], "formation_energy_with_fermi_level_at_valence_band_top_eV": {"0": 0.62, "-1": 1.46}, "formation_energy_with_fermi_level_in_mid_gap_eV": 0.62, "growth_for_these_energies": {"favours_the_defect": "most", "chemical_potentials_from_elements_at_0_K_eV": {"As": 0.0, "S": -0.83}, "in_equilibrium_with": ["the phases into which the crystal would decompose, in its place", "elemental Ag", "elemental As", "solid InAs from the Materials Project", "solid AgIn₅S₈ from the Materials Project"]}, "unpaired_electrons": {"0": 1}}, "structure": {"cell": {"a": 4.153, "c": 17.762}, "sites": [["Ag", "2a", 0, 0, 0], ["In", "4e", 0, 0, 0.3378], ["As", "2c", 0, 0.5, 0.25], ["S", "4f", 0, 0.5, 0.5826]], "relaxed_in": "r²SCAN+rVV10", "starting_structure": "a calculated one, made by putting other elements into a structure from the Materials Project or the Crystallography Open Database and relaxing it with the learned potential PET-OMat"}, "ground_state": {"method": "r²SCAN+rVV10", "program": "our DFT code", "energy_above_hull_meV_per_atom": 54, "magnetic_order": "none"}, "notes_on_the_results": {"notes": ["Aligned by the mean electrostatic potential, HSE06's valence-band top lies 0.35 eV below r²SCAN+rVV10's, and its conduction-band bottom 0.22 eV above r²SCAN+rVV10's, whose gap is 0.23 eV with the supercell's settings. Unless it is said below, a deep level stays put while those edges move, so its depth changes by that edge's shift.", "No negative state was found to be stable in the gap (though the crossing (0/−1) lies only 0.04 eV inside the conduction band).", "At a charge of −1, it has 2 Ag at 2.52 to 2.58 Å and 2 In at 2.54 Å, where S had 2 In at 2.51 Å and 2 Ag at 2.54 Å, and lies 0.4 Å off the site. At a charge of +1, it has 2 Ag at 2.52 to 2.61 Å and 2 In at 2.62 Å, where S had 2 In at 2.51 Å and 2 Ag at 2.54 Å, and lies 0.3 Å off the site. At a charge of 0 the defect has the localised hole. 28% of its orbital is on one As, with 34% in all on two Ag and 6% on one S nearby. The As's 2 bonds to Ag, of 2.52 to 2.58 Å, lengthen by 0.03 Å, and its 2 bonds to In, of 2.54 Å, lengthen by 0.07 Å.", "These energies put the crystal 54 meV per atom above its competing phases of other formulas, so it is taken as level with them, which narrows the chemical potentials' range or fixes them.", "The energy at a charge of +1 turns on whether one of its orbitals shifts with a band edge from r²SCAN to HSE06, so neither that nor its levels are settled. Whether a charge more positive than 0 is stable isn't known, since that turns on an energy that this method can't give.", "These numbers aren't settled, and are only for information. With the Fermi level at the valence-band top, the formation energy came out at 0.47 eV at a charge of +1. Counted from the valence-band top, the runs put the level (+1/0) at 0.14 eV.", "No growth is in equilibrium with so unstable a crystal. Its own atoms' chemical potentials are on average 0.05 eV higher than those that are used, and one element's may be many times that, which would shift the formation energies, but not the levels."]}, "run_times": {"this_property": ["Our DFT code, r²SCAN single point, 2 runs (6 atoms): 6 s (64 k-points) and 10 s (243 k-points) on 4 vCPUs (Intel Xeon).", "Our DFT code, r²SCAN single point with band energies, 3 runs (6 atoms, 144 k-points): from 9 s (bands at 3 k-points) to 32 s (bands at 87 k-points) on 4 vCPUs, summing to 57 s.", "Our DFT code, HSE06 single point, 2 runs (6 atoms, 147 k-points): 35 to 60 s each on 16 vCPUs (AMD EPYC).", "Our DFT code, HSE06 single point with band energies (6 atoms, 147 k-points, bands at 3 k-points): 84 s on 16 vCPUs (AMD EPYC).", "Our DFT code, r²SCAN single point with band energies (6 atoms, 147 k-points, bands at 4 k-points): 7 s on 4 vCPUs (AMD EPYC).", "Our DFT code, r²SCAN DFPT permittivity and Born charges with their ground state (6 atoms, 64 k-points): 3.4 min on 4 vCPUs (AMD EPYC).", "Our DFT code, r²SCAN DFPT Γ-point phonons with their ground state (6 atoms, 64 k-points): 12 min on 4 vCPUs (AMD EPYC).", "pydefect, finite-size charge corrections, 14 runs: 2 to 3 s each on 4 vCPUs (AMD EPYC), summing to 33 s.", "Its runs, timed or not, include those on the perfect crystal, and any on an element, but not those behind its hull of competing phases."]}}